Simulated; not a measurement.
{"property": "capture of carriers at a defect's level", "host": "zinc-blende GaAs", "formula": "GaAs", "space_group": "F-43m", "defect": "Se on a site of As next to a vacancy of As", "symbol": "Se_As–v_As", "level": "(0/-1)", "method": "Every value is calculated by DFT, and not measured, in our plane-wave PAW DFT code. Each is under its method's name: the screened hybrid HSE06; DD-r²SCAN, which is r²SCAN with a share of 1/ε∞ = 0.086 of unscreened exact exchange; the middle-range hybrid HISS; or plain r²SCAN, whose gap is too narrow. The cell has 216 sites, on r²SCAN's lattice, with one mean-value k-point and smooth cutoffs centred on 300 eV (HSE06 and HISS) and 450 eV (DD-r²SCAN and r²SCAN). The defect's runs and the band edges take large frozen cores for As. Each charge's start came from a search of many sites, shapes and spins in r²SCAN and HSE06, on an earlier build. HSE06 relaxed those starts. To find two states that a downhill path joins, one charge's structure is then given the other charge and relaxed. Each method relaxed both states at those spins, and followed each along the line through the minima, with closed shells kept unpolarised. Lower electronic states were searched for at both minima's structures, and not at the other points. The points take a looser SCF tolerance than the default, which moved a test's energy by under 0.2 meV. Where the carrier leaves its orbital on the defect, the difference of the two curves is extended as a straight line. Levels have Kumagai and Oba's correction (Phys. Rev. B 89, 195205), and count from that method's own band edges. The ions beyond the cell are added, as a second vibration that a point charge displaces, to the relaxation energies, Huang–Rhys factors, light, barriers and cross-sections. Cross-sections follow Alkauskas, Yan and Van de Walle (Phys. Rev. B 90, 075202), on each method's anharmonic curves. All take HSE06's electron–phonon coupling with the bands within 26 meV of the edge, uncorrected for the cell's charge, and a point charge's Sommerfeld factor at HSE06's harmonic mean mass. That analysis is by our own code. There is no spin–orbit coupling, dispersion term, vibrational entropy or narrowing of the gap by vibrations.", "lab_check": {"result": "This kind missed most of the marks that were set before it was compared with measurements. Only its levels passed. The figures are HSE06's, mostly for Si, Ge and GaN, and no gate oxide or silicon nitride was checked.", "levels": "Passed in HSE06 and DD-r²SCAN, and missed in the other two. 55 of 57 were found, and missed by 0.13 eV on average (10% of the gap), and by up to 0.67. DD-r²SCAN's missed by 0.13, HISS's by 0.18 and r²SCAN's by 0.28. Differences within a host missed by 0.14 eV, which is 90% of their mean size, though those over 0.2 eV had the right sign in 93% of pairs. The only three in oxides (Ga₂O₃ and ZnO) were all about 0.4 eV too shallow (34 to 71% of their depth). HSE06's gaps of GaN and AlN are 8% too narrow, and the other hybrids' 5 to 16% too wide. Oxides' gaps may be further off.", "relaxation_energies": "Missed. 20 were too large by 0.17 eV on average (53% of the measured mean), as an offset and not a factor, and the other hybrids' were larger still. In GaN about 0.07 eV of that comes from how the measured ones are defined. Changes within a host were good to 28%, and those over 0.1 eV had the right sign in 96% of pairs. Ten phonon energies were 37% too low, largely as they leave out the ions beyond the cell.", "light": "Missed. All 16 energies were too low, by 0.45 eV on average (17%; DD-r²SCAN's missed by 12% and HISS's by 11%) and by up to 1.3 in ZnO, though changes over 0.2 eV within a host all had the right sign. Ten widths in GaN were within 11% on average, but their order was unreliable.", "cross_sections": "Missed badly. 30 of 44 got a value. The 16 that release under three times their relaxation energy were off by a median factor of 10, and by up to 10⁵. The other 14 were off by a median factor of about 6,000, and by up to 10¹⁰ or more, nearly all too low, as were all 7 at attractive centres.", "barriers": "Missed. The cross-sections' own had a value for only 11, which missed by 0.02 eV on average, or as much as their size. Of the 16 classical barriers on the curves, 8 were under 0.1 eV, and the rest were 0.12 to 2.3 eV. So a high barrier or a small cross-section here doesn't show that the real capture is slow."}, "known_error": "A random sample, of 69 levels of 25 defects, was repeated in HSE06 in a cell about twice as large, at one k-point. In gaps over 2 eV the levels moved by 0.3% of the gap on average, the relaxation energies by 1.5% of their mean and the barriers by 5% of theirs. In narrower gaps those were 1.3%, 7% and 27%, the last mostly in a few cases. Cross-sections typically moved under twofold, but at worst by over 10⁵ (in Ge). By the later, fuller set of those repeats, about one in nine distances between the minima, and one in seven Huang–Rhys factors, moved by 10% or more. Searching 26 crossings in all coordinates changed their barriers by about 20% of their mean, and lowered 5 by over 0.1 eV. In a small cell, VASP's HSE06 repeated 172 sums of the two relaxation energies to 0.3% of their mean in the wider gaps, and to 0.5% in the narrower. In one more it ended in another electronic state, and was 55% higher. A barrier that rests on an extended curve is rough. Searching 61 defects again, with three times the random moves, found a lower state at 7 of their 183 stable charges (4%).", "definitions": "Q is the mass-weighted distance along the straight line from the higher charge's minimum (x = 0) to the lower's (x = 1). A charge's relaxation energy is its energy at the other's structure above its own minimum. Its phonon energy is from the cell's curvature along Q about that minimum, and its Huang–Rhys factor counts the phonons in its relaxation. A barrier on the curves is the least classical energy at which the two states meet, with the carrier at its band's edge. Tunnelling or a crossing off the line can make a real activation energy far lower, and a repulsive centre's field adds to it. Marcus's is (released − λ)²/4λ, for the mean relaxation energy λ, where the two are within twofold. A capture is inverted if it releases more than the final charge's relaxation energy. Light's energies are vertical ones, between the level and that band's edge. They're given where they lie in the gap and both charges keep the carrier on the defect, and don't show that it glows. A width is at half height, for a Gaussian. It takes one vibration along the line for all those in the cell, and so is narrower than they would give wherever soft and stiff ones both take part. A cross-section is for direct capture by many phonons alone, into one final structure, and is the coefficient over √(3kT/m), with the density-of-states mass. It leaves out capture through excited or hydrogen-like states, other vibrations, Auger capture and light, so a real one can be far larger. The carrier is taken to be in its band, though many oxides trap holes by themselves. A host's atom between the sites, with an empty site beside it, has sometimes just swung aside by about 1 Å, with its bonds whole. A small v is a vacancy.", "notes_with_values_in_HSE06_unless_they_name_another_method": ["Some of these results are doubtful; see the notes after them."], "band_gap_eV": {"HSE06": 1.35, "DD-r²SCAN": 1.35, "HISS": 1.72, "r²SCAN": 0.96}, "level_above_valence_band_eV": {"HSE06": 0.88, "DD-r²SCAN": 0.67, "HISS": 0.9, "r²SCAN": 0.45}, "distance_between_the_minima_u½Å": {"HSE06": 16.59, "DD-r²SCAN": 17.82, "HISS": 18.4, "r²SCAN": 17.22}, "longest_move_of_an_atom_Å": {"HSE06": 1.62, "DD-r²SCAN": 1.82, "HISS": 1.89, "r²SCAN": 1.75}, "part_of_each_relaxation_energy_from_ions_beyond_the_cell_eV": 0.01, "states": [{"charge": 0, "net_spin_μB": 0, "structure_in_HSE06": "One Se lies on a 4-fold site of As, with 3 Ga at 2.49 to 2.50 Å. One Ga lies between the sites, with 2 As at 2.51 Å and 1 Ga at 2.59 Å. A 4-fold site of As is empty, 3.93 Å from the Se and 1.84 Å from the Ga. A 4-fold site of Ga is empty, 2.37 Å from the Se and 1.23 Å from the Ga. The two empty sites are 2.45 Å apart. Those two atoms are 3.53 Å apart. Of the host's other atoms, these have drawn together: Ga–Ga from 4.01 to 2.91 Å.", "relaxation_is_a_rough_one_from_an_extended_curve_in": "DD-r²SCAN and r²SCAN", "relaxation_energy_eV": {"HSE06": 0.58, "DD-r²SCAN": 0.39, "HISS": 0.61, "r²SCAN": 0.27}, "phonon_energy_meV": {"HSE06": 11, "DD-r²SCAN": 11, "HISS": 12, "r²SCAN": 11}, "Huang_Rhys_factor": {"HSE06": 53.0, "DD-r²SCAN": 34.0, "HISS": 49.0, "r²SCAN": 24.0}}, {"charge": -1, "net_spin_μB": 1, "structure_in_HSE06": "One Se lies on a 4-fold site of As, with 3 Ga at 2.48 to 2.49 Å. One Ga lies on a 4-fold site of As, with 3 Ga at 2.42 to 2.53 Å. A 4-fold site of Ga is empty, 2.39 Å from the Se and 2.30 Å from the Ga. Those two atoms are 3.90 Å apart.", "relaxation_energy_eV": {"HSE06": 0.72, "DD-r²SCAN": 0.87, "HISS": 0.94, "r²SCAN": 0.82}, "phonon_energy_meV": {"HSE06": 9, "DD-r²SCAN": 10, "HISS": 10, "r²SCAN": 10}, "Huang_Rhys_factor": {"HSE06": 81.0, "DD-r²SCAN": 87.0, "HISS": 91.0, "r²SCAN": 85.0}}], "electron_capture": {"reaction": "Se_As–v_As(0) + e⁻ → Se_As–v_As(-1)", "centre": "neutral", "energy_released_eV": {"HSE06": 0.47, "DD-r²SCAN": 0.68, "HISS": 0.81, "r²SCAN": 0.51}, "barrier_on_the_curves_eV": {"HSE06": 0.13, "DD-r²SCAN": 0.09, "HISS": 0.06, "r²SCAN": 0.16}, "Marcus's_barrier_eV": {"HSE06": 0.01, "HISS": 0.0}, "absorbed_light_that_frees_the_carrier_eV": {"HSE06": 1.05, "HISS": 1.42}, "doubts_on_the_cross_section": "With the coupling at Se_As–v_As(0) instead, HSE06 gives 1.3e-17 cm².", "direct_multiphonon_cross_section_at_300_K_cm²": {"HSE06": 1.9e-21, "DD-r²SCAN": 1.2e-20, "HISS": 4.9e-20, "r²SCAN": 6.1e-22}, "its_range_among_the_hybrids_in_decades": 1.4, "in_HSE06": {"coupling_eV_per_u½Å": 0.0, "coupling_taken_at": "Se_As–v_As(-1)", "Sommerfeld_factor_at_300_K": 1.0, "coefficient_at_300_K_cm³_per_s": 9.1e-14, "cross_section_cm²": {"150 K": 2.8e-23, "450 K": 6.6e-21}, "its_activation_energy_near_300_K_eV": 0.1}}, "hole_capture": {"reaction": "Se_As–v_As(-1) + h⁺ → Se_As–v_As(0)", "centre": "attractive", "energy_released_eV": {"HSE06": 0.88, "DD-r²SCAN": 0.67, "HISS": 0.9, "r²SCAN": 0.45}, "barrier_rests_on_an_extended_curve_in": "HSE06, DD-r²SCAN and r²SCAN", "barrier_on_the_curves_eV": {"HSE06": "0.2 to 0.4, by where the extension begins", "DD-r²SCAN": "0.2 to 0.5, by where the extension begins", "HISS": "not found, as the level stops moving", "r²SCAN": "0.1 to 0.3, by where the extension begins"}, "Marcus's_barrier_eV": {"HSE06": 0.02, "HISS": 0.01}, "emitted_light_eV": {"HSE06": 0.3, "HISS": 0.29}, "its_width_at_0_K_eV": {"HSE06": 0.07, "HISS": 0.07}, "no_cross_section": "The curves give none."}, "agreement_between_methods": {"the_level_lies": {"in the gap's upper half": "HSE06 and HISS", "in the gap's lower half": "DD-r²SCAN and r²SCAN"}, "the_electron's_capture_is": {"not inverted": "HSE06, DD-r²SCAN, HISS and r²SCAN"}, "the_hole's_capture_is": {"inverted": "HSE06, DD-r²SCAN, HISS and r²SCAN"}, "range_of_λ_among_the_hybrids_as_percent_of_its_mean": 21}, "atoms_in_HSE06": {"orbital_that_takes_the_carrier": "By Löwdin's projections at x = 0.5 and one k-point, which can make like atoms differ, it has 17% on Ga3 (mostly p), 16% on Ga2 (mostly p), 11% on Ga1 (mostly p), 6% on As4 (mostly p) and 6% on As3 (mostly p), and 13% on the half of the atoms that is furthest from the defect.", "bonds_and_near_distances_that_change_most_Å_from_0_to_-1": ["Ga3–Ga2 2.912 → 3.972", "As1–Ga1 2.514 → 3.526", "As2–Ga1 2.514 → 3.523", "Ga2–Ga1 3.484 → 2.529", "Ga3–Ga1 3.484 → 2.534", "Ga3–As3 2.638 → 2.465"], "columns": "atom | place at x = 0, in Å from the defect's middle | move to x = 1, in Å | moments at x = 0 and 1, in μB | Bader charges likewise", "nearest_atoms": ["Se1 | -0.75 1.59 -1.59 | -0.01 0.01 -0.01 | 0.00 0.00 | -0.83 -0.80", "Ga1 | 0.88 -0.63 0.63 | -1.44 -0.53 0.53 | 0.00 0.17 | 0.49 0.16", "Ga2 | -2.19 -0.13 2.19 | 0.06 0.44 0.31 | 0.00 0.11 | 0.55 0.57", "Ga3 | -2.19 -2.19 0.13 | 0.06 -0.32 -0.44 | 0.00 0.12 | 0.55 0.58", "As1 | 2.01 -1.21 -1.54 | -0.17 0.11 0.12 | 0.00 0.05 | -0.81 -0.69", "As2 | 2.01 1.54 1.21 | -0.17 -0.12 -0.11 | 0.00 0.05 | -0.81 -0.69", "Ga4 | 0.84 -2.46 2.46 | -0.04 -0.11 0.11 | 0.00 0.00 | 0.64 0.55", "Ga5 | -2.23 0.25 -3.08 | 0.02 0.01 -0.03 | 0.00 0.00 | 0.88 0.88", "Ga6 | -2.23 3.08 -0.25 | 0.02 0.03 -0.01 | 0.00 0.00 | 0.88 0.88", "Ga7 | 0.61 3.08 -3.08 | 0.00 -0.01 0.01 | 0.00 0.00 | 0.88 0.87", "As3 | -0.85 -3.83 -1.43 | 0.10 -0.19 -0.24 | 0.00 0.06 | -0.78 -0.80", "As4 | -0.85 1.43 3.83 | 0.10 0.24 0.19 | 0.00 0.06 | -0.78 -0.80"]}, "curves_in_HSE06": {"columns": "x | Q in u½Å | the cell's energy in eV above its own minimum, of Se_As–v_As(0) | of Se_As–v_As(-1). Brackets mark a point that the curve leaves out, as one charge's electrons are changing their state there or before it, and a dash one that wasn't obtained.", "points": ["-0.65 | -10.78 | 2.595 | –", "-0.49 | -8.08 | 1.403 | (2.210)", "-0.34 | -5.62 | 0.635 | 1.517", "-0.18 | -3.06 | 0.168 | 0.991", "0.00 | 0.00 | 0.000 | 0.707", "0.10 | 1.66 | 0.033 | 0.647", "0.20 | 3.32 | 0.107 | 0.606", "0.30 | 4.98 | 0.193 | 0.556", "0.40 | 6.64 | 0.272 | 0.485", "0.50 | 8.29 | 0.338 | 0.392", "0.60 | 9.95 | 0.390 | 0.286", "0.70 | 11.61 | 0.433 | 0.180", "0.80 | 13.27 | 0.470 | 0.088", "0.90 | 14.93 | 0.511 | 0.024", "1.00 | 16.59 | 0.566 | 0.000", "1.18 | 19.65 | (0.752) | 0.097", "1.37 | 22.72 | (1.103) | 0.413", "1.55 | 25.78 | (1.551) | 0.812", "1.74 | 28.84 | – | 1.552"]}, "host_crystal": {"primitive_cell_Å": ["2.8340 -2.8341 0.0000", "-2.8340 0.0000 -2.8340", "2.8340 2.8341 0.0000"], "supercell_matrix": [[3, 6, 3], [3, 0, 3], [3, 0, -3]], "nearest_image_Å": 17, "means_over_directions_in_r²SCAN": {"optical_permittivity": 11.67, "static_permittivity": 13.6, "mean_longitudinal_optical_phonon_meV": 36}, "masses_of_one_band_and_valley_in_HSE06": {"electron": {"density_of_states": 0.061, "harmonic_mean": 0.061}, "hole": {"density_of_states": 0.58, "harmonic_mean": 0.13}}}, "notes_on_the_results": {"notes_with_values_in_HSE06_unless_they_name_another_method": ["The search for starts, in HSE06 or r²SCAN, met a state well under its own lowest Se_As–v_As(-1), at this charge or another, in which the host had rearranged further or another defect had formed. That state wasn't taken as a start.", "In Se_As–v_As(-1) an atom has taken another's site.", "In HSE06, DD-r²SCAN, HISS and r²SCAN an atom moves by over 0.6 Å, so one straight vibration describes the change only roughly.", "In HISS the level stops moving along the line before it reaches the valence band. An excited state, which an extended curve may follow, or other motions could still take it there, so this doesn't show that holes are captured slowly.", "In this host bonds that should be equal can come out slightly unequal. "]}, "run_times": ["HSE06 relaxation and search for lower electronic states in our DFT code, 3 runs (215 atoms): 33 to 71 s each on one H100.", "HSE06 in our DFT code: both charges' relaxations, the points of both curves, and the searches for lower electronic states (215 atoms): 408 s on one H100.", "HSE06 relaxation of the perfect supercell, and band edges in the primitive cell, in our DFT code (216 atoms): 13 s on one H200.", "HSE06 electron–phonon couplings with the band edges in our DFT code (215 atoms): 176 s on one H100.", "DD-r²SCAN in our DFT code: both charges' relaxations, the points of both curves, and the searches for lower electronic states (215 atoms): 707 s on one H100.", "DD-r²SCAN relaxation of the perfect supercell, and band edges in the primitive cell, in our DFT code (216 atoms): 23 s on one H100.", "HISS in our DFT code: both charges' relaxations, the points of both curves, and the searches for lower electronic states (215 atoms): 721 s on one H100.", "HISS relaxation of the perfect supercell, and band edges in the primitive cell, in our DFT code (216 atoms): 24 s on one H100.", "r²SCAN in our DFT code: both charges' relaxations, the points of both curves, and the searches for lower electronic states (215 atoms): 4,161 s on 32 vCPUs (AMD EPYC 9755).", "r²SCAN relaxation of the perfect supercell, and band edges in the primitive cell, in our DFT code (216 atoms): 41 s on 32 vCPUs (AMD EPYC)."]}